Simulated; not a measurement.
{"formula": "Ca2LaTaN4", "space_group": "Pmn2_1", "property": "Seebeck coefficient against doping and temperature", "of": {"carriers": "electrons"}, "method": {"name": "Boltzmann equation at a constant relaxation time, on HSE06's bands with spin–orbit coupling, as our own script fitted them to its levels and r²SCAN's", "program": "The DFT code and BoltzTraP2 26.3.1", "known_error": "In our only tests with gaps over 1 eV in r²SCAN, on three oxides and TiCoSb, whose gaps reach 2.2 eV, it fell short of all 14 measured coefficients, typically by a third."}, "notes": ["BoltzTraP2 interpolated the bands from 180 k-points that symmetry leaves distinct, and misses further points near the edges by about 2 meV.", "Each mass is that of one parabolic band with as many electrons and the same conductivity or Seebeck coefficient.", "The values without an axis are for grains of all orientations side by side.", "While one sign of carrier conducts, the coefficient depends on how the relaxation time changes with energy, and not on its length. The second set of values has scattering in proportion to the density of states, which in doped crystals missed measurements by more, nearly always falling short, and sometimes had the wrong sign.", "Doping only moves the Fermi level in the static crystal's bands, which is crude at 10²¹ per cm³. Phonon drag and polarons are left out, and whether the crystal can be so doped or so heated isn't calculated.", "The remaining notes are on the crystal's structure and ground state.", "The gap in r²SCAN is typically 20 to 30% too narrow, by our tests."], "caution": "Some of these results are doubtful; see the notes after them.", "structure": {"cell": {"a": 7.709, "b": 6.746, "c": 5.414}, "sites": [["Ca", "4b", 0.2468, 0.1661, 0], ["La", "2a", 0, 0.3498, 0.4983], ["Ta", "2a", 0, 0.6813, 0.0288], ["N", "2a", 0, 0.3929, 0.9641], ["N", "2a", 0, 0.6822, 0.3834], ["N", "4b", 0.2187, 0.8173, 0.9446]], "relaxed_in": "r²SCAN", "starting_structure": "a calculated one from the Alexandria database"}, "values": {"net_doping_per_cm3": [1e+18, 1e+19, 1e+20, 1e+21], "seebeck_coefficient_microvolt_per_K": {"300 K": [-512, -316, -137, -42], "600 K": [-602, -405, -214, -82], "900 K": [-662, -464, -271, -117]}, "seebeck_coefficient_with_scattering_by_density_of_states_microvolt_per_K": {"300 K": [-466, -272, -105, -11], "600 K": [-550, -353, -163, -24], "900 K": [-597, -399, -204, -47]}, "seebeck_coefficient_by_axis_microvolt_per_K": {"a": {"300 K": [-515, -319, -138, -49], "600 K": [-610, -413, -224, -88], "900 K": [-672, -475, -281, -118]}, "b": {"300 K": [-516, -320, -140, -27], "600 K": [-594, -396, -202, -73], "900 K": [-648, -450, -256, -116]}, "c": {"300 K": [-510, -314, -135, -43], "600 K": [-602, -405, -215, -81], "900 K": [-663, -465, -272, -117]}}, "conductivity_over_relaxation_time_1e18_per_ohm_m_s": {"300 K": [0.029, 0.29, 2.9, 25], "600 K": [0.028, 0.28, 2.8, 24], "900 K": [0.027, 0.27, 2.7, 23]}, "conductivity_over_relaxation_time_by_axis_1e18_per_ohm_m_s": {"a": {"300 K": [0.017, 0.17, 1.7, 18], "600 K": [0.017, 0.17, 1.8, 17], "900 K": [0.017, 0.17, 1.7, 16]}, "b": {"300 K": [0.016, 0.16, 1.7, 9.7], "600 K": [0.016, 0.16, 1.6, 10], "900 K": [0.014, 0.14, 1.4, 10]}, "c": {"300 K": [0.053, 0.53, 5.3, 46], "600 K": [0.052, 0.52, 5.1, 45], "900 K": [0.049, 0.49, 4.9, 43]}}, "fermi_level_above_the_conduction_band_bottom_eV": {"300 K": [-0.09, -0.03, 0.06, 0.28], "600 K": [-0.23, -0.11, 0.02, 0.27], "900 K": [-0.4, -0.22, -0.03, 0.25]}, "conductivity_mass_in_electron_masses": {"300 K": [0.98, 0.98, 0.97, 1.1], "600 K": [0.99, 0.99, 1.0, 1.2], "900 K": [1.0, 1.0, 1.1, 1.2]}, "seebeck_mass_in_electron_masses": {"300 K": [1.2, 1.2, 1.2, 1.4], "600 K": [1.2, 1.2, 1.2, 1.4], "900 K": [1.2, 1.2, 1.2, 1.5]}, "highest_power_factor_over_relaxation_time_1e10_W_per_m_K2_s": {"300 K": 5.4, "600 K": 16, "900 K": 32}, "doping_at_that_power_factor_per_cm3": {"300 K": 1e+20, "600 K": 1e+21, "900 K": 1e+21}, "seebeck_coefficient_at_that_power_factor_microvolt_per_K": {"300 K": -129, "600 K": -82, "900 K": -117}, "with_a_coefficient_of_at_least_100_microvolt_per_K": {"highest_power_factor_over_relaxation_time_1e10_W_per_m_K2_s": {"600 K": 16}, "doping_at_that_power_factor_per_cm3": {"600 K": 6e+20}, "seebeck_coefficient_at_that_power_factor_microvolt_per_K": {"600 K": -100}}, "gap_of_these_bands_eV": 3.19}, "ground_state": {"method": "r²SCAN", "program": "dft", "energy_above_hull_meV_per_atom": 0, "magnetic_order": "none"}, "notes_on_the_results": {"notes": ["The bands are r²SCAN's, corrected by a fit to HSE06's own levels at 38 k-points. Near the edges the fit misses a point that is left out of it by about 7 meV, on average.", "The bands have a gap of 3.19 eV, against a gap of 2.52 eV in r²SCAN with spin–orbit coupling. HSE06 places f bands only roughly, so these results would be unreliable if the narrow f bands of La lay near a band edge, which this calculation doesn't tell.", "Within 0.3 eV of their bottom, the conduction bands have minima at the zone-boundary point k = (0, 0.5, 0) (one valley) and at Γ (one valley, 0.24 eV higher). Here k is in the reciprocal axes of the conventional cell. Valleys with a barrier of under 15 meV between them count as one.", "The highest power factor is sought among the dopings of 10¹⁷ to 10²¹ per cm³ that give the coefficient the carriers' own sign, and leave the Fermi level within 0.5 eV of the gap. At 600 and 900 K it is still rising at one of those limits. At 600 K its coefficient is under 100 μV/K in size, so the carriers' own conduction of heat would leave a poor thermoelectric."]}, "run_times": {"this_property": ["r²SCAN+SOC single point with band energies, 7 runs (16 atoms, 36 k-points): from 13 s (bands at 4 k-points) to 83 s (bands at 36 k-points) on 16 vCPUs, summing to 4.2 min.", "Gaussian-process model of a hybrid's correction to the bands, 3 runs: 1 to 2 s each on 4 vCPUs (AMD EPYC), summing to 5 s.", "HSE06+SOC single point with band energies, 3 runs (16 atoms, 3×3×3 k-mesh, light settings): from 80 s (bands at 9 k-points) to 2.4 min (bands at 12 k-points) on 32 vCPUs (AMD EPYC), summing to 5.4 min.", "BoltzTraP2, band interpolation and Boltzmann transport (16 atoms, 30 bands, 180 irreducible k-points): 8 s on 4 vCPUs (AMD EPYC).", "BoltzTraP2, band interpolation and search for valleys (16 atoms, 30 bands, 180 irreducible k-points): 3 s on 4 vCPUs (AMD EPYC).", "Together these used 4.0 vCPU-hours."]}}